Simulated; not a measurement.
{"formula": "FeBO3", "space_group": "Pnma", "property": "electric field gradients and quadrupole couplings", "method": {"name": "r²SCAN+U (U = 2.5 eV on Fe)", "program": "dft", "known_error": "In our tests on 74 crystals, none a known magnet or with a U, 83 quadrupole couplings lay typically 10% from the measured ones, but small ones can be far off, and in four salts with nearly degenerate d orbitals Fe's Mössbauer splittings were mostly 1.6 to 3 times too large."}, "notes": ["The gradients are for atoms at rest. Vzz is the tensor's principal value of largest size. A coupling is the size of eQVzz/h, for the isotope's tabulated quadrupole moment Q (Stone, IAEA, INDC(NDS)-0833, 2021). A site's number counts its element's sites in the structure's order.", "The gradients are those of the magnetic state, whose order, uneven filling of the orbitals or slight distortion can give a site a gradient or an asymmetry that the structure's symmetry forbids. Where it makes a site's atoms differ, the largest is given. An NQR line leaves out the hyperfine field of that order, which would split it.", "The remaining notes are on the crystal's structure and ground state.", "In our tests on oxides, the gap in r²SCAN with a U missed measured ones by 0.5 eV on average, and was about as often too wide as too narrow.", "r²SCAN+U can choose the wrong magnetic order, or give one to a crystal that really has none."], "caution": "Some of these results are doubtful; see the notes after them.", "values": {"sites": {"Fe": {"Vzz_1e21_V_per_m2": -3.43, "asymmetry": 0.99}, "B": {"Vzz_1e21_V_per_m2": 2.9, "asymmetry": 0.11, "Vzz_axis": "at 89° to its shortest bond (to O)", "isotope": "11B", "quadrupole_coupling_size_MHz": 2.85, "highest_NQR_line_MHz": 1.43}, "O1": {"Vzz_1e21_V_per_m2": -4.66, "asymmetry": 0.84, "isotope": "17O", "quadrupole_coupling_size_MHz": 2.88, "highest_NQR_line_MHz": 0.783}, "O2": {"Vzz_1e21_V_per_m2": -9.56, "asymmetry": 0.07, "isotope": "17O", "quadrupole_coupling_size_MHz": 5.92, "highest_NQR_line_MHz": 1.77}}}, "structure": {"cell": {"a": 5.654, "b": 7.479, "c": 4.39}, "sites": [["Fe", "4a", 0, 0, 0], ["B", "4c", 0.1303, 0.25, 0.4954], ["O", "4c", 0.0373, 0.25, 0.2081], ["O", "8d", 0.1854, 0.0926, 0.6444]], "relaxed_in": "r²SCAN+U (U = 2.5 eV on Fe)", "starting_structure": "a calculated one from the Open Quantum Materials Database"}, "ground_state": {"method": "r²SCAN+U", "program": "dft", "energy_above_hull_meV_per_atom": 38, "magnetic_order": "antiferromagnetic"}, "notes_on_the_results": {"notes": ["Among the atoms of B, Vzz lies along 2 different directions.", "By Löwdin's projections, B's p orbital along the axis of Vzz holds 0.51 electrons, and the two across it 0.64 each on average. These counts move charge from anions to cations, so they compare only between sites with like neighbours, and to about 0.03 electron. In our tests an imbalance of under 0.2 electron followed the gradient poorly.", "Where the asymmetry is near 1, Vzz's sign and axis say little.", "The remaining notes are on the crystal's structure and ground state.", "The crystal lies 38 meV per atom above another structure of this formula, a measured one (COD 1511131) in space group R-3c."]}, "run_times": {"this_property": ["r²SCAN+U single point with electric field gradients (20 atoms, 210 k-points, spin-polarised): 30 s on 16 vCPUs (AMD EPYC).", "r²SCAN+U single point (20 atoms, 210 k-points, spin-polarised): 39 s on 16 vCPUs (AMD EPYC).", "Together these used 18 vCPU-minutes."]}}